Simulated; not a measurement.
{"formula": "Ca2Ru3CuGe4", "space_group": "P-4m2", "property": "electric field gradients and quadrupole couplings", "method": {"name": "r²SCAN", "program": "dft", "known_error": "In our tests on 74 crystals, none a known magnet or with a U, 83 quadrupole couplings lay typically 10% from the measured ones, but small ones can be far off, and in four salts with nearly degenerate d orbitals Fe's Mössbauer splittings were mostly 1.6 to 3 times too large."}, "notes": ["The gradients are for atoms at rest. Vzz is the tensor's principal value of largest size. A coupling is the size of eQVzz/h, for the isotope's tabulated quadrupole moment Q (Stone, IAEA, INDC(NDS)-0833, 2021). A site's number counts its element's sites in the structure's order.", "The gradients are those of the magnetic state, whose order, uneven filling of the orbitals or slight distortion can give a site a gradient or an asymmetry that the structure's symmetry forbids. Where it makes a site's atoms differ, the largest is given. An NQR line leaves out the hyperfine field of that order, which would split it."], "caution": "The crystal's structure or ground state is in some doubt; see the notes after the results.", "values": {"sites": {"Ca": {"Vzz_1e21_V_per_m2": -2.34, "asymmetry": 0.33, "isotope": "43Ca", "quadrupole_coupling_size_MHz": 2.31, "highest_NQR_line_MHz": 0.489}, "Ru1": {"Vzz_1e21_V_per_m2": 6.03, "asymmetry": 0.0, "isotope": "101Ru", "quadrupole_coupling_size_MHz": 67.0, "highest_NQR_line_MHz": 20.1}, "Ru2": {"Vzz_1e21_V_per_m2": 6.39, "asymmetry": 0.0, "isotope": "101Ru", "quadrupole_coupling_size_MHz": 71.1, "highest_NQR_line_MHz": 21.3}, "Ru3": {"Vzz_1e21_V_per_m2": -7.29, "asymmetry": 0.0, "isotope": "101Ru", "quadrupole_coupling_size_MHz": 81.1, "highest_NQR_line_MHz": 24.3}, "Cu": {"Vzz_1e21_V_per_m2": 1.9, "asymmetry": 0.0, "Vzz_axis": "along c", "isotope": "63Cu", "quadrupole_coupling_size_MHz": 10.1, "highest_NQR_line_MHz": 5.05}, "Ge1": {"Vzz_1e21_V_per_m2": -8.36, "asymmetry": 0.25, "isotope": "73Ge", "quadrupole_coupling_size_MHz": 39.6, "highest_NQR_line_MHz": 6.57}, "Ge2": {"Vzz_1e21_V_per_m2": 8.19, "asymmetry": 0.01, "isotope": "73Ge", "quadrupole_coupling_size_MHz": 38.8, "highest_NQR_line_MHz": 6.47}}}, "structure": {"cell": {"a": 4.159, "c": 10.34}, "sites": [["Ca", "2g", 0, 0.5, 0.2442], ["Ru", "1a", 0, 0, 0], ["Ru", "1b", 0.5, 0.5, 0], ["Ru", "1c", 0.5, 0.5, 0.5], ["Cu", "1d", 0, 0, 0.5], ["Ge", "2g", 0, 0.5, 0.6241], ["Ge", "2g", 0, 0.5, 0.8804]], "relaxed_in": "r²SCAN", "starting_structure": "a calculated one, made by putting other elements into a structure from the Materials Project or the Crystallography Open Database and relaxing it with the learned potential PET-OMat"}, "ground_state": {"method": "r²SCAN", "program": "dft", "energy_above_hull_meV_per_atom": 40, "magnetic_order": "antiferromagnetic", "kind_of_order_is_decided_in_this_method": false}, "notes_on_the_results": {"notes": ["By Löwdin's projections, Cu's d orbitals hold 9.69 electrons, and dxy + dx²−y² − (dxz + dyz)/2 − dz² is −0.02, with z along the axis of Vzz. These counts move charge from anions to cations, so they compare only between sites with like neighbours, and to about 0.03 electron. A positive imbalance makes Vzz more positive, but uneven p orbitals, which aren't counted, often outweigh it.", "At Ca, Ru1, Ru2, Ru3, Ge1 and Ge2, a coarser mesh of k-points may change the gradient by up to a quarter, or by 0.04 × 10²¹ V/m² where it is small.", "The remaining notes are on the crystal's structure and ground state.", "The magnetic order is undecided, since the lowest states are too close to rank with confidence. Only some starts reach its moments, and DFT often gives such a metal moments that the real one lacks, so this one's may not be real."]}, "run_times": {"this_property": ["r²SCAN single point with electric field gradients, 2 runs (20 atoms, spin-polarised): 2.0 min (243 k-points) and 4.1 min (512 k-points) on 16 vCPUs (AMD EPYC).", "r²SCAN single point (20 atoms, 243 k-points, spin-polarised): 2.4 min on 16 vCPUs (AMD EPYC).", "Together these used 2.3 vCPU-hours."]}}